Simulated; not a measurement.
{"formula": "SrIrGa5", "space_group": "P4/mmm", "property": "Bader charges", "method": {"name": "r²SCAN, with Bader's analysis of the density", "program": "our DFT code", "known_error": "In our tests on over 100 crystals, our DFT code's and VASP's mean charges of an element differed by 0.01 e in the median, and by about 0.3 e at most, in perchlorates, where our DFT code's match a calculation with all the electrons."}, "notes": ["Sites are numbered by element in the order of the structure's list, and are given only where an element's atoms differ by 0.05 e or more.", "A Bader charge is not an oxidation state: in a salt it's usually smaller, and in an alloy it also counts how the atoms share the space.", "Our own script averages the atoms' charges, and gives any maximum of the density on a bond between two like atoms of a non-metal or metalloid to those atoms.", "Electrons between the atoms, as in an electride, count as an atom's unless the density has a maximum there.", "The values leave out spin–orbit coupling."], "values": {"mean_charges_e": {"Sr": 1.21, "Ir": -1.42, "Ga": 0.04}, "charges_of_unlike_sites_e": {"Ga1": -0.47, "Ga2": 0.17}, "mean_basin_volumes_Å3": {"Sr": 16.7, "Ir": 23.6, "Ga": 19.3}}, "structure": {"cell": {"a": 4.415, "c": 7.008}, "sites": [["Sr", "1a", 0, 0, 0], ["Ir", "1b", 0, 0, 0.5], ["Ga", "1c", 0.5, 0.5, 0], ["Ga", "4i", 0, 0.5, 0.3116]], "relaxed_in": "r²SCAN", "starting_structure": "a calculated one from the Alexandria database"}, "ground_state": {"method": "r²SCAN", "program": "our DFT code", "energy_above_hull_meV_per_atom": 125, "magnetic_order": "none"}, "run_times": {"this_property": ["Our DFT code, r²SCAN single point with Bader charges (7 atoms, 640 k-points): 23 s on 4 vCPUs (Intel Xeon)."]}}